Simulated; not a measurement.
{"formula": "ZrFeP", "space_group": "Pnma", "property": "surface energy and work function", "of": {"face": "(0 0 1)", "termination": "Fe, with P at 0.47 Å beneath it as cut"}, "method": {"name": "r²SCAN on a slab", "program": "dft", "known_error": "In our r²SCAN tests on four faces of Fe and Ni, work functions were 0.25 to 1.0 eV too low, and Fe's mean surface energy matched measurement; other magnets' are untested."}, "notes": ["The slab was started in the crystal's magnetic order, and no other was tried at the face.", "The surface stress is rough: in our test on one face of a metal, it went from 0.8 to 1.9 N/m with the mesh and the thickness.", "The moments are sizes, for each element's outermost atoms, however deep those lie. Each is within a sphere whose radius is about 0.4 of its atom's shortest bond, so a change in that bond at the face changes the value by that alone.", "The slab is bare and stoichiometric. A learned potential (PET-OMat) chose its cut and starting positions, from which r²SCAN relaxed it. A reconstruction may have been missed, and no other thickness was tried.", "The remaining notes are on the crystal's structure and ground state.", "r²SCAN puts the magnetic metals Cr, Fe and Co too low in energy beside many of their compounds, so one that has been made can seem unstable, most of all where that element is among its competing phases.", "r²SCAN can give a metal moments that are too large, or that the real one lacks, and can choose the wrong order."], "values": {"surface_energy_J_per_m2": 1.96, "work_function_eV": 4.08, "tensile_surface_stress_averaged_over_directions_N_per_m": 0.9, "outer_atoms_move_out_from_slab_middle_A": {"Fe": -0.11}, "moment_within_spheres_of_topmost_atoms_μB": {"Fe": 2.8}, "their_moment_within_spheres_in_the_crystal_μB": {"Fe": 2.31}}, "structure": {"cell": {"a": 6.412, "b": 3.598, "c": 7.571}, "sites": [["Zr", "4c", 0.0304, 0.25, 0.173], ["Fe", "4c", 0.1326, 0.25, 0.5625], ["P", "4c", 0.2699, 0.25, 0.8754]], "relaxed_in": "r²SCAN", "starting_structure": "a calculated one from the Materials Project", "slab": {"atoms": 24, "thickness_A": 15.1, "surface_cell": {"a": 3.6, "b": 6.41, "gamma": 90.0}}}, "ground_state": {"method": "r²SCAN", "program": "dft", "energy_above_hull_meV_per_atom": 22, "magnetic_order": "antiferromagnetic"}, "notes_on_the_results": {"notes": ["The cut breaks 17.3 Fe–P (2.37 Å), 17.3 Zr–Fe (3.02 to 3.11 Å), 8.7 Fe–Fe (2.65 Å), 8.7 Zr–P (2.73 Å) and 8.7 Zr–Zr (3.20 Å) bonds per nm², for the two new faces together."]}, "run_times": {"this_property": ["The learned potential PET-OMat, first guess at the structure, which DFT may not use (12 atoms): 12 s on 4 vCPUs (Intel Xeon).", "The learned potential PET-OMat, screening and relaxations of candidate slabs, 3 runs (at most 96 atoms): from 32 s (1 face) to 2.1 min (13 faces) on 16 vCPUs (Intel Xeon), summing to 3.2 min.", "r²SCAN relaxation in a fixed cell, 4 runs (spin-polarised, cell with vacuum): from 61 s (24 atoms, 66 k-points, 6 steps) to 6.1 min (48 atoms, 33 k-points, 6 steps) on 16 vCPUs (AMD EPYC), summing to 12 min.", "r²SCAN single point, 8 runs (spin-polarised): from 55 s (12 atoms, 1,344 k-points) to 6.2 min (48 atoms, 64 k-points, cell with vacuum) on 16 vCPUs (AMD EPYC), summing to 16 min.", "Together these used 8.3 vCPU-hours.", "These runs were for 4 cuts of its faces together."]}}